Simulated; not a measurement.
{"step": "Mo(NH3)Cl2* → MoCl2* + NH3*", "face": "β-Mo₂N(001)", "about": "Part of a network of reactions for the thermal atomic layer deposition of Mo2N on itself. The slab was cut from the crystal at rev-vdW-DF2's lattice (a = 4.244, c = 7.987 Å), and is 10.3 Å thick, with its lowest 67% of atoms held and Mo and N outermost. In rev-vdW-DF2 it had the lowest surface energy of 12 endings with the film's own formula, of 8 low-index faces that aren't polar, each in its smallest cell. In rev-vdW-DF2's tests of this slab with Cl, CO and an adatom, a finer k-mesh than the energies' moved an energy of adsorption by up to 0.03 eV (1.3%), a wider cell (where the site was the same) by 0.01 eV (0.4%), and more held layers by 0.01 eV (0.6%), where the percentages are of those energies' mean size. In rev-vdW-DF2 3.5% of the bulk crystal's phonon modes are imaginary, down to 125i cm⁻¹, so it may distort, though this slab didn't. By that functional's static energies this ending would take up more N wherever the film is stable, so a lone fragment here binds to a face that would probably be partly covered. Vibrations are taken on a rigid slab, so by the reduced mass the stretch of a bond to one of its N, other than H's, can be a quarter or more too low. The film is taken to be this form of the crystal, though it may grow in another, or be amorphous.", "method": "Plane-wave PAW DFT in our DFT code. rev-vdW-DF2 made the structures and vibrations, from starts that learned potentials proposed, and r²SCAN+rVV10, optB88-vdW and RPBE are single points on those structures. optB88-vdW is close kin to rev-vdW-DF2, so their agreement shows little, and RPBE has no dispersion, so it binds large fragments too weakly. A star marks what is adsorbed. Each fragment is alone in its cell on a clean face, where a film that grows is crowded and rough. Energies are electronic, with no zero-point energy unless they say so. The slab is Mo72N36, with its lowest 72 atoms held, in a cell of 1.08 nm² by 27.5 Å, with a dipole correction. Its k-mesh is 2×2 shifted for structures and 3×3 shifted for energies, which are extrapolated from a Gaussian smearing of 0.2 eV. Each energy had a search for lower electronic states. rev-vdW-DF2's also tested for a magnet, and the other methods have spin only where it found one. Wavenumbers are with the slab held still, so by the reduced mass the stretch of a bond to one of its atoms is too low, by up to about half where that atom is much the lighter. Reactants and products are each at their lowest found, and apart, from runs that aren't among those timed here. Atoms count as bonded within 1.22 times the sum of their covalent radii plus 0.1 Å, and hollows of different stacking aren't told apart.", "search": "The learned potential PET-MAD began 18 scans and 40 guesses with the bonds half made, and refined the lowest, which it also tried at 24 other places. Another learned potential climbed from 32 copies of the lowest tops. DFT tried 2 of the lowest paths, and a lower one may exist. Moves between sites and conformers are taken to be faster than the step. One calculator jumped between all these structures, which is the likely cause of any warning on its trajectory's energy.", "known_errors": ["Against 15 barriers of small molecules on Ru, Rh, Ir and NiAl, derived from measurements (three are those of functionals that match molecular beams, one of them RPBE), the mean absolute error was 0.41 eV (46% of the mean size) in rev-vdW-DF2, 0.50 (55%) in r²SCAN+rVV10, 0.35 (39%) in optB88-vdW and 0.16 (18%) in RPBE. On average rev-vdW-DF2 put the 7 from the gas 0.56 eV (77%) too low, the 5 splittings on the surface 0.29 eV (31%) too low and the 3 recombinations 0.28 eV (22%) too high. In rev-vdW-DF2, 29 differences between them of over 0.2 eV (0.87 on average) were 58% off, and 86% had the right sign. So rev-vdW-DF2 missed our pass mark (0.2 eV and 25%, with differences under 50% off and 85% right in sign). RPBE met it. Trends between faces are barely tested. No measured case had a halogen, a precursor or a large ligand, or was on Mo or a silicide.", "In all 26 whole reactions that were checked against tabulated enthalpies (of metal halides, carbonyls and RuO₄), all four methods put the way from the gaseous precursor to the film too far uphill, by a mean 1.6 to 1.9 eV a molecule (47% to 57% of the mean size). Their spread doesn't show this error, and how it's shared among the steps is unknown.", "A random 162 steps were searched again on PET-MAD alone, about three times as hard and from another seed. In rev-vdW-DF2 its top was over 0.1 eV lower (about 14% of a typical barrier) in 24, and that much higher in 11. Only 10 of the lower ones were converged saddles that lead to the products, and those were at most 0.5 eV lower.", "As a test of the program alone, VASP made r²SCAN+rVV10 single points on the same structures for 1099 steps of smaller fragments without spin. Its barriers differed from our DFT code's by a mean 0.004 eV (0.6% of their mean size), and by at most 0.03."], "outcome": "The top is a saddle that was converged on DFT's forces, with a negative curvature along its mode. DFT relaxations from its two sides gave the structures before and after it. Those could stop at 0.05 eV/Å, so either may be a shelf and no true minimum.", "top_above_the_reactants_eV": {"rev-vdW-DF2": 0.88, "r²SCAN+rVV10": 0.94, "optB88-vdW": 0.84, "RPBE": 0.84, "range": "0.10 eV, 11% of their mean size (0.10 eV without RPBE)"}, "reaction_energy_eV": {"rev-vdW-DF2": -0.01, "r²SCAN+rVV10": 0.07, "optB88-vdW": -0.02, "RPBE": 0.1, "range": "0.12 eV, of values near zero (0.09 eV without RPBE)", "signs": "too near zero to tell"}, "rates": {"about": "By transition-state theory, at kT/h over the highest in free energy of the top and the two sides, with no tunnelling, diffusion or count of equivalent paths. Where two fragments meet, a constant is per site, and is to be multiplied by both coverages. The adsorbate's atoms vibrate harmonically on a rigid slab, with imaginary modes and those under 50 cm⁻¹ raised to that, which understates the entropy of what is loosely bound.", "°C": [200, 300, 400], "forward": {"rev-vdW-DF2_zero_point_change_to_the_top_eV": -0.07, "rev-vdW-DF2_prefactor_over_the_top_at_300_°C_per_s": "2.5e+13", "log10_rate_constant_per_s": {"rev-vdW-DF2": [4.7, 6.3, 7.4], "r²SCAN+rVV10": [4.0, 5.7, 6.9], "optB88-vdW": [5.0, 6.5, 7.6], "RPBE": [5.1, 6.6, 7.7], "range": [1.1, 0.9, 0.8], "range_without_RPBE": [1.0, 0.8, 0.7]}}, "backward": {"rev-vdW-DF2_zero_point_change_to_the_top_eV": -0.06, "rev-vdW-DF2_prefactor_over_the_top_at_300_°C_per_s": "1.3e+13", "log10_rate_constant_per_s": {"rev-vdW-DF2": [4.2, 5.8, 7.0], "r²SCAN+rVV10": [4.4, 6.0, 7.1], "optB88-vdW": [4.5, 6.0, 7.1], "RPBE": [5.8, 7.1, 8.1], "range": [1.6, 1.3, 1.1], "range_without_RPBE": [0.3, 0.2, 0.1]}}}, "in_rev-vdW-DF2": {"apart": {"Mo(NH3)Cl2*": "Mo to 4 Mo; Cl to 1 Mo (×2)", "MoCl2*": "Mo to 4 Mo; Cl to 1 Mo (×2)", "NH3*": "N to 1 Mo"}, "along_the_path": {"before": {"eV_against_the_top_on_the_structures_mesh": -0.86, "parting_Mo1–N4_Å": 2.25, "bonded": "Mo to 4 Mo; Cl to 1 Mo (×2)"}, "top": {"eV_against_the_top_on_the_structures_mesh": 0.0, "parting_Mo1–N4_Å": 2.69, "bonded": "Mo to 4 Mo; Cl to 1 Mo (×2)"}, "after": {"eV_against_the_top_on_the_structures_mesh": -0.61, "parting_Mo1–N4_Å": 3.16, "bonded": "Mo to 4 Mo; Cl to 1 Mo (×2); N to 1 Mo"}}, "at_the_top": {"bonds_to_the_slab_Å": {"Mo1–Mo(s)": [2.32, 2.84, 2.84, 3.03], "Cl2–Mo(s)": [2.5], "Cl3–Mo(s)": [2.51]}, "own_bonds_Å": {"Mo1–Cl2": 2.41, "Mo1–Cl3": 2.41, "N4–H5": 1.03, "N4–H6": 1.02, "N4–H7": 1.02}, "bader_charge_e": -0.53, "bader_charges_e": {"Mo1": 0.66, "Cl2": -0.6, "Cl3": -0.6, "N4": -1.04, "H5": 0.34, "H6": 0.36, "H7": 0.36}, "work_function_eV": {"clean": 4.15, "with_it": 3.74}, "d_band_centre_of_the_bonded_atoms_when_clean_eV": -0.3, "largest_move_of_a_slab_atom_Å": 0.34, "wavenumbers_cm-1": "102i 68i 60 87 106 127 137 148 188 192 199 270 314 348 404 1089 1585 1595 3290 3405 3458", "structure_Å": "Mo1 0.00 0.00 1.64; Cl2 1.55 -1.74 2.25; Cl3 -1.74 1.55 2.25; N4 -1.65 -1.66 2.96; H5 -2.37 -2.19 2.45; H6 -1.07 -2.35 3.45; H7 -2.14 -1.09 3.66; Mo(s) 1.12 1.12 -0.06; Mo(s) -1.68 -1.66 -0.26; Mo(s) -1.79 1.19 -0.23; Mo(s) 1.18 -1.79 -0.23"}}, "doubts": ["Some of these results are doubtful; see the notes after them."], "notes_on_the_results": {"doubts": ["NH3* had the program's warning on its electronic state: density in vacuum."]}, "run_times": ["a search for a fragment's poses with the learned potential PET-MAD (115 atoms): 616 s on 16 vCPUs (Intel Xeon).", "a search for a step's saddles with the learned potential PET-MAD (115 atoms): 1,542 s on 16 vCPUs (AMD EPYC).", "rev-vdW-DF2 search for a saddle and its ends in our DFT code, with the learned potential PET-MAD choosing the steps (115 atoms): 1,643 s on 16 vCPUs (Intel Xeon).", "rev-vdW-DF2 relaxation of a slab in our DFT code (108 atoms): 56 s on 16 vCPUs (AMD EPYC).", "rev-vdW-DF2 single point on a slab in our DFT code, with a search for lower electronic states, 3 runs (108 to 115 atoms): 31 to 1,487 s each on 16 vCPUs (AMD EPYC, Intel Xeon).", "r²SCAN+rVV10 single point on a slab in our DFT code, with a search for lower electronic states, 2 runs (108 to 115 atoms): 210 to 227 s each on 16 vCPUs (AMD EPYC).", "optB88-vdW single point on a slab in our DFT code, with a search for lower electronic states, 2 runs (108 to 115 atoms): 95 to 97 s each on 16 vCPUs (AMD EPYC, Intel Xeon).", "RPBE single point on a slab in our DFT code, with a search for lower electronic states, 2 runs (108 to 115 atoms): 72 to 122 s each on 16 vCPUs (AMD EPYC, Intel Xeon).", "searches for saddles and their ends with a learned potential, and not DFT (115 atoms): 38 s on one shared H100.", "rev-vdW-DF2 force constants of an adsorbate by finite differences in our DFT code, 2 runs (115 atoms): 537 to 669 s each on 16 vCPUs (Intel Xeon)."]}